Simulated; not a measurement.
{"formula": "Ba2FeHfO6", "space_group": "Fm-3m", "property": "band gap", "method": {"name": "HSE06, without phonons or spin–orbit coupling", "program": "dft", "known_error": "In our tests HSE06 left no gap in two magnets that are measured to have one of about 1 eV or more."}, "notes": ["The calculation keeps the crystal's symmetry, so it could miss a gap that needs orbitals or charges to order, or atoms to pair.", "The remaining notes are on the crystal's structure and ground state.", "r²SCAN+U can choose the wrong magnetic order, or give one to a crystal that really has none."], "caution": "The crystal's structure or ground state is in some doubt; see the notes after the results.", "structure": {"cell": {"a": 8.134}, "sites": [["Ba", "8c", 0.25, 0.25, 0.25], ["Fe", "4a", 0, 0, 0], ["Hf", "4b", 0.5, 0.5, 0.5], ["O", "24e", 0.2446, 0, 0]], "relaxed_in": "r²SCAN+U (U = 2.5 eV on Fe)", "starting_structure": "a calculated one from the Alexandria database"}, "values": {"band_gap_eV": 0.0, "sizes_of_the_largest_moments_within_atomic_spheres_μB": {"Fe": 3.68}}, "ground_state": {"method": "r²SCAN+U", "program": "dft", "energy_above_hull_meV_per_atom": 55, "band_gap_eV": 0.0, "band_gap_with_spin_orbit_eV": 0.0, "magnetic_order": "antiferromagnetic"}, "notes_on_the_results": {"notes": ["The remaining notes are on the crystal's structure and ground state.", "The Fe ions lie on a symmetry axis and, by a rough count from the net moment, may have their d level partly filled, and no run started from a Jahn–Teller distortion that alternates from ion to ion. So r²SCAN+U could have missed a gap that needs such a distortion, or an order of the orbitals or charges.", "The crystal comes out as a metal with its U, which suits insulators: a U favours moments, and an order of charges or orbitals that would open a gap can be missed."]}, "run_times": {"this_property": ["HSE06 single point with band energies (20 atoms, 64 k-points, bands at 4 k-points, spin-polarised): 92 s on 16 vCPUs (AMD EPYC).", "HSE06 single point with band energies (20 atoms, 64 k-points, bands at 4 k-points, spin-polarised): 2.5 min on 32 vCPUs (Intel Xeon).", "PBEsol+U single point, 2 runs (20 atoms, 8 k-points, spin-polarised): 9 to 11 s each on 4 vCPUs (AMD EPYC).", "PBEsol+U search for the lowest filling of the orbitals (20 atoms, 8 k-points, spin-polarised, light settings): 6 s on 4 vCPUs (AMD EPYC).", "Together these used 1.8 vCPU-hours."]}}